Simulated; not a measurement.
{"formula": "BaPd3Si2", "space_group": "P6/mmm", "property": "plasma frequency and Fermi velocity", "method": {"name": "r²SCAN", "program": "The DFT code and BoltzTraP2 26.3.1", "known_error": "In our tests on 28 metals, its plasma frequencies missed the measured ones by 13% in the median and were mostly too high, most of all in the magnets Fe and FeSn, at 1.7 and 2.6 times the measured."}, "notes": ["BoltzTraP2 interpolated the bands from 378 irreducible k-points. The sums over the Fermi surface are at 300 K, without spin–orbit coupling. The plasma frequency is Drude's, unscreened. All electrons are taken to have one mean free path λ, which isn't calculated. Correlations that make electrons heavier are left out."], "structure": {"cell": {"a": 6.069, "c": 3.537}, "sites": [["Ba", "1a", 0, 0, 0], ["Pd", "3g", 0.5, 0, 0.5], ["Si", "2c", "1/3", "2/3", 0]], "relaxed_in": "r²SCAN", "starting_structure": "a calculated one from the Alexandria database"}, "values": {"plasma_frequency_eV": 4.19, "rms_fermi_velocity_1e5_m_per_s": 4.66, "resistivity_times_mean_free_path_1e-16_ohm_m2": 14.8, "lowest_plasma_frequency_eV": 3.84, "highest_plasma_frequency_eV": 4.81, "resistivity_times_mean_free_path_along_best_axis_1e-16_ohm_m2": 14.2, "resistivity_times_mean_free_path_along_worst_axis_1e-16_ohm_m2": 16.1}, "ground_state": {"method": "r²SCAN", "program": "dft", "energy_above_hull_meV_per_atom": 88, "magnetic_order": "none"}, "notes_on_the_results": {"notes": ["The plasma frequency is 3.84 eV in the ab plane and 4.81 along c, with a root mean square of 4.19. On their own k-mesh, these sums have 0.58 states per eV and atom at the Fermi level.", "The resistivity times λ is 14.2 × 10⁻¹⁶ Ω m² in the ab plane and 16.1 along c, with a harmonic mean of 14.8."]}, "run_times": {"this_property": ["r²SCAN single point with band energies, 2 runs (6 atoms, 539 k-points): 16 s (bands at 160 k-points) and 23 s (bands at 70 k-points) on 4 vCPUs (Intel Xeon).", "r²SCAN single point with band energies, 3 runs (6 atoms, 539 k-points): from 5 s to 9 s (both of those: bands at 320 k-points) on 16 vCPUs, summing to 23 s.", "BoltzTraP2, band interpolation and Boltzmann transport, 3 runs (6 atoms, 4 bands): from 6 s (70 irreducible k-points) to 8 s (378 irreducible k-points) on 4 vCPUs (AMD EPYC), summing to 21 s.", "Together these used 10 vCPU-minutes."]}}